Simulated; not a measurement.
{"formula": "Sr2GeAsN", "space_group": "P2_1/m", "property": "effective masses", "method": {"name": "r²SCAN without spin–orbit coupling or phonons, as the bare bands' conductivity masses, averaged over each edge's carriers at 300 K", "program": "The DFT code and BoltzTraP2 26.3.1", "known_error": "In our tests against HSE06 with spin–orbit coupling, r²SCAN's mean masses were 8% off for the electrons of 12 semiconductors and 13% off for the holes of nine, which were mostly too light."}, "notes": ["A carrier's mass is the harmonic mean over directions.", "The distance to the next band is the least at one k-point, among the states within 0.1 eV of the edge.", "Coordinates of k are in the reciprocal axes of the conventional cell."], "caution": "The crystal's structure or ground state is in some doubt; see the notes after the results.", "structure": {"cell": {"a": 6.711, "b": 3.978, "c": 9.314, "beta": 108.4}, "sites": [["Sr", "2e", 0.2015, 0.25, 0.4502], ["Sr", "2e", 0.2108, 0.25, 0.8746], ["Ge", "2e", 0.5447, 0.25, 0.3108], ["As", "2e", 0.6827, 0.25, 0.8346], ["N", "2e", 0.823, 0.25, 0.3155]], "relaxed_in": "r²SCAN", "starting_structure": "a calculated one from the Alexandria database"}, "values": {"electron_mass_mₑ": 0.28, "electron_masses_by_direction_mₑ": {"along b": 0.13, "at 24° from the normal to the bc plane": 0.45, "at 24° from c": 1.5}, "electron_density_of_states_mass_mₑ": 0.42, "effective_density_of_conduction_states_at_300_K_per_cm3": 6.9e+18, "conduction_bottom_at": "zone-boundary point k = (0.5, 0, −0.5)", "distance_to_the_next_conduction_band_eV": 0.76, "hole_mass_mₑ": 0.61, "hole_masses_by_direction_mₑ": {"along b": 0.29, "at 3° from a": 0.86, "at 3° from the normal to the ab plane": 2.9}, "hole_density_of_states_mass_mₑ": 1.5, "effective_density_of_valence_states_at_300_K_per_cm3": 4.5e+19, "valence_top_at": "near k = (0, 0.11, 0)", "distance_to_the_next_valence_band_eV": 0.44}, "ground_state": {"method": "r²SCAN", "program": "dft", "energy_above_hull_meV_per_atom": 103, "magnetic_order": "none"}, "notes_on_the_results": {"notes": ["The remaining notes are on the crystal's structure and ground state.", "In r²SCAN, a gap as narrow as this crystal's is often half the real one, or less."]}, "run_times": {"this_property": ["r²SCAN single point with band energies, 5 runs (10 atoms, 96 k-points): from 6 s (bands at 74 k-points) to 21 s (bands at 320 k-points) on 16 vCPUs (AMD EPYC), summing to 72 s.", "r²SCAN single point with band energies (10 atoms, 96 k-points, bands at 1 k-point): 8 s on 4 vCPUs (AMD EPYC).", "BoltzTraP2, band interpolation and Boltzmann transport (10 atoms, 3 bands, 568 irreducible k-points): 7 s on 4 vCPUs (AMD EPYC).", "Together these used 20 vCPU-minutes."]}}